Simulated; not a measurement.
{"formula": "YTa2Fe9", "space_group": "R-3m", "property": "magnetic moments under pressure", "method": {"name": "r²SCAN, from cells of slightly less and more volume with the shape and atoms relaxed, at 0 K", "program": "dft", "known_error": "In our tests of r²SCAN on three strongly magnetic metals, the net moment's fall with pressure was within 12% of the measured one in two of them, but three times too small in YFe₂, and in 29 crystals whose d ln m/d ln V was 1 or more, another meta-GGA found no magnetic order in half, and typically differed by a factor of two in the rest."}, "notes": ["The values leave out spin–orbit coupling.", "The remaining notes are on the crystal's structure and ground state.", "r²SCAN puts the magnetic metals Cr, Fe and Co too low in energy beside many of their compounds, so one that has been made can seem unstable, most of all where that element is among its competing phases.", "r²SCAN can give a metal moments that are too large, or that the real one lacks, and can choose the wrong order."], "values": {"log_moment_slope_with_log_volume": 1.01, "hydrostatic_bulk_modulus_GPa": 163}, "structure": {"cell": {"a": 4.933, "c": 23.681}, "sites": [["Y", "3a", 0, 0, 0], ["Ta", "6c", 0, 0, 0.1445], ["Fe", "3b", 0, 0, 0.5], ["Fe", "6c", 0, 0, 0.3333], ["Fe", "18h", 0.1652, 0.8348, 0.2473]], "relaxed_in": "r²SCAN", "starting_structure": "a calculated one from the Alexandria database"}, "ground_state": {"method": "r²SCAN", "program": "dft", "energy_above_hull_meV_per_atom": 7, "magnetic_order": "ferrimagnetic"}, "notes_on_the_results": {"notes": ["With 2% less and more volume (steps of 0.02 in ln V), and the shape and atoms relaxed, in the same magnetic order, the pressure changes by +3.42 and −3.09 GPa, which is a bulk modulus of 163 GPa. Each 1% of volume changes a by 0.34% and c by 0.32%.", "The integral of the spin density's size, which is 2.21 μB per atom, changes by −2.01% when squeezed and by +2.04% when stretched, so d ln m/d ln V is 1.01. The net moment changes by −0.197 and +0.205 μB per formula unit."]}, "run_times": {"this_property": ["r²SCAN relaxation in a fixed cell, 5 runs (12 atoms, 500 k-points, spin-polarised): from 14 s (1 step) to 20 s (3 steps) on 16 vCPUs (AMD EPYC), summing to 86 s."]}}